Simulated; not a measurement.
{"step": "CH2NCH2* → CH2NCH* + H*", "face": "Cu(111)", "about": "Part of a network of reactions for the thermal atomic layer deposition of Cu on itself. The slab was cut from the crystal at rev-vdW-DF2's lattice (a = 3.608 Å), and is 6.2 Å thick, with its lowest 50% of atoms held. In rev-vdW-DF2's tests of this slab with Cl, CO and an adatom, a finer k-mesh than the energies' moved an energy of adsorption by up to 0.02 eV (1.4%), a wider cell (where the site was the same) by 0.03 eV (2.2%), and more held layers by 0.04 eV (3.0%), where the percentages are of those energies' mean size.", "method": "Plane-wave PAW DFT in our DFT code. rev-vdW-DF2 made the structures and vibrations, from starts that learned potentials proposed, and r²SCAN+rVV10, optB88-vdW and RPBE are single points on those structures. optB88-vdW is close kin to rev-vdW-DF2, so their agreement shows little, and RPBE has no dispersion, so it binds large fragments too weakly. A star marks what is adsorbed. Each fragment is alone in its cell on a clean face, where a film that grows is crowded and rough. Energies are electronic, with no zero-point energy unless they say so. The slab is Cu64, with its lowest 32 atoms held, in a cell of 0.90 nm² by 22.5 Å, with a dipole correction. Its k-mesh is 2×2 shifted for structures and 4×4 shifted for energies, which are extrapolated from a Gaussian smearing of 0.2 eV. Each energy had a search for lower electronic states. rev-vdW-DF2's also tested for a magnet, and the other methods have spin only where it found one. Wavenumbers are with the slab held still, so by the reduced mass the stretch of a bond to one of its atoms is too low, by up to about half where that atom is much the lighter. Reactants and products are each at their lowest found, and apart, from runs that aren't among those timed here. Atoms count as bonded within 1.22 times the sum of their covalent radii plus 0.1 Å, and hollows of different stacking aren't told apart.", "search": "The learned potential PET-MAD began 18 scans and 40 guesses with the bonds half made, and refined the lowest, which it also tried at 24 other places. Another learned potential climbed from 32 copies of the lowest tops. DFT tried 3 of the lowest paths, and a lower one may exist. Moves between sites and conformers are taken to be faster than the step. One calculator jumped between all these structures, which is the likely cause of any warning on its trajectory's energy.", "known_errors": ["Against 15 barriers of small molecules on Ru, Rh, Ir and NiAl, derived from measurements (three are those of functionals that match molecular beams, one of them RPBE), the mean absolute error was 0.41 eV (46% of the mean size) in rev-vdW-DF2, 0.50 (55%) in r²SCAN+rVV10, 0.35 (39%) in optB88-vdW and 0.16 (18%) in RPBE. On average rev-vdW-DF2 put the 7 from the gas 0.56 eV (77%) too low, the 5 splittings on the surface 0.29 eV (31%) too low and the 3 recombinations 0.28 eV (22%) too high. In rev-vdW-DF2, 29 differences between them of over 0.2 eV (0.87 on average) were 58% off, and 86% had the right sign. So rev-vdW-DF2 missed our pass mark (0.2 eV and 25%, with differences under 50% off and 85% right in sign). RPBE met it. Trends between faces are barely tested. No measured case had a halogen, a precursor or a large ligand, or was on Mo or a silicide.", "A random 162 steps were searched again on PET-MAD alone, about three times as hard and from another seed. In rev-vdW-DF2 its top was over 0.1 eV lower (about 14% of a typical barrier) in 24, and that much higher in 11. Only 10 of the lower ones were converged saddles that lead to the products, and those were at most 0.5 eV lower.", "As a test of the program alone, VASP made r²SCAN+rVV10 single points on the same structures for 1099 steps of smaller fragments without spin. Its barriers differed from our DFT code's by a mean 0.004 eV (0.6% of their mean size), and by at most 0.03."], "outcome": "The top is a saddle that was converged on DFT's forces, with a negative curvature along its mode. DFT relaxations from its two sides gave the structures before and after it. Those could stop at 0.05 eV/Å, so either may be a shelf and no true minimum.", "top_above_the_reactants_eV": {"rev-vdW-DF2": 1.24, "r²SCAN+rVV10": 1.32, "optB88-vdW": 1.27, "RPBE": 1.12, "range": "0.20 eV, 16% of their mean size (0.08 eV without RPBE)"}, "reaction_energy_eV": {"rev-vdW-DF2": 0.62, "r²SCAN+rVV10": 0.59, "optB88-vdW": 0.66, "RPBE": 0.53, "range": "0.13 eV, 22% of their mean size (0.07 eV without RPBE)", "signs": "agree"}, "rates": {"about": "By transition-state theory, at kT/h over the highest in free energy of the top and the two sides, with no tunnelling, diffusion or count of equivalent paths. Where two fragments meet, a constant is per site, and is to be multiplied by both coverages. The adsorbate's atoms vibrate harmonically on a rigid slab, with imaginary modes and those under 50 cm⁻¹ raised to that, which understates the entropy of what is loosely bound.", "°C": [200, 300, 400], "forward": {"rev-vdW-DF2_zero_point_change_to_the_top_eV": -0.2, "rev-vdW-DF2_prefactor_over_the_top_at_300_°C_per_s": "1.9e+13", "log10_rate_constant_per_s": {"rev-vdW-DF2": [2.1, 4.2, 5.6], "r²SCAN+rVV10": [1.2, 3.4, 4.9], "optB88-vdW": [1.8, 3.9, 5.4], "RPBE": [3.3, 5.1, 6.4], "range": [2.1, 1.7, 1.5], "range_without_RPBE": [0.9, 0.8, 0.7]}}, "backward": {"rev-vdW-DF2_zero_point_change_to_the_top_eV": -0.06, "rev-vdW-DF2_prefactor_over_the_top_at_300_°C_per_s": "2.8e+13", "log10_rate_constant_per_s": {"rev-vdW-DF2": [7.5, 8.6, 9.4], "r²SCAN+rVV10": [6.3, 7.6, 8.5], "optB88-vdW": [7.6, 8.7, 9.4], "RPBE": [7.8, 8.8, 9.6], "range": [1.5, 1.2, 1.1], "range_without_RPBE": [1.3, 1.1, 0.9]}}}, "in_rev-vdW-DF2": {"apart": {"CH2NCH2*": "C to 1 Cu (×2); N to 1 Cu", "CH2NCH*": "C to 2 Cu; N to 1 Cu", "H*": "H to 3 Cu"}, "along_the_path": {"before": {"eV_against_the_top_on_the_structures_mesh": -1.22, "parting_C5–H6_Å": 1.1, "bonded": "C to 1 Cu (×2); N to 1 Cu"}, "top": {"eV_against_the_top_on_the_structures_mesh": 0.0, "parting_C5–H6_Å": 1.62, "bonded": "C to 1 Cu (×2); H to 2 Cu"}, "after": {"eV_against_the_top_on_the_structures_mesh": -0.48, "parting_C5–H6_Å": 3.89, "bonded": "C to 1 Cu (×2); H to 3 Cu"}}, "at_the_top": {"bonds_to_the_slab_Å": {"C1–Cu(s)": [2.09], "C5–Cu(s)": [2.08], "H6–Cu(s)": [1.71, 1.85]}, "own_bonds_Å": {"C1–H2": 1.1, "C1–H3": 1.1, "C1–N4": 1.38, "N4–C5": 1.25, "C5–H7": 1.09}, "bader_charge_e": -0.3, "bader_charges_e": {"C1": 0.27, "H2": 0.05, "H3": 0.04, "N4": -1.2, "C5": 0.57, "H6": -0.12, "H7": 0.1}, "work_function_eV": {"clean": 5.02, "with_it": 4.62}, "d_band_centre_of_the_bonded_atoms_when_clean_eV": -2.44, "largest_move_of_a_slab_atom_Å": 0.15, "wavenumbers_cm-1": "791i 69 103 124 255 316 393 459 542 654 827 874 1037 1073 1128 1136 1400 1650 2932 3033 3043", "structure_Å": "C1 0.00 0.00 2.21; H2 -0.77 0.76 2.42; H3 0.96 0.31 2.63; N4 -0.41 -1.24 2.65; C5 -1.16 -2.12 2.15; H6 -2.27 -1.51 1.14; H7 -1.58 -2.93 2.75; Cu(s) 0.11 0.01 0.12; Cu(s) -1.23 -2.35 0.09; Cu(s) -2.51 -0.08 -0.01"}}, "run_times": ["a search for a fragment's poses with the learned potential PET-MAD (71 atoms): 355 s on 16 vCPUs (AMD EPYC).", "a search for a step's saddles with the learned potential PET-MAD (71 atoms): 542 s on 16 vCPUs (AMD EPYC).", "rev-vdW-DF2 search for a saddle and its ends in our DFT code, with the learned potential PET-MAD choosing the steps (71 atoms): 704 s on 16 vCPUs (AMD EPYC).", "rev-vdW-DF2 relaxation of a slab in our DFT code (64 atoms): 33 s on 16 vCPUs (AMD EPYC).", "rev-vdW-DF2 single point on a slab in our DFT code, with a search for lower electronic states, 3 runs (64 to 71 atoms): 61 to 420 s each on 16 vCPUs (AMD EPYC, Intel Xeon).", "r²SCAN+rVV10 single point on a slab in our DFT code, with a search for lower electronic states, 2 runs (64 to 71 atoms): 153 to 156 s each on 16 vCPUs (AMD EPYC).", "optB88-vdW single point on a slab in our DFT code, with a search for lower electronic states, 2 runs (64 to 71 atoms): 51 to 152 s each on 16 vCPUs (AMD EPYC, Intel Xeon).", "RPBE single point on a slab in our DFT code, with a search for lower electronic states, 2 runs (64 to 71 atoms): 42 to 58 s each on 16 vCPUs (AMD EPYC).", "searches for saddles and their ends with a learned potential, and not DFT (71 atoms): 15 s on one shared H100.", "rev-vdW-DF2 force constants of an adsorbate by finite differences in our DFT code, 2 runs (71 atoms): 340 to 446 s each on 16 vCPUs (Intel Xeon)."]}